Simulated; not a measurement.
{"formula": "Sc5Si2Bi2", "space_group": "Cmce", "property": "electric field gradients and quadrupole couplings", "method": {"name": "r²SCAN", "program": "dft", "known_error": "In our tests on 74 crystals, 83 quadrupole couplings of various elements lay typically 10% from the measured ones, and within 25% four times in five, though small ones can be far off."}, "notes": ["The gradients are for atoms at rest. Vzz is the tensor's principal value of largest size. A coupling is the size of eQVzz/h, for the isotope's tabulated quadrupole moment Q (Stone, IAEA, INDC(NDS)-0833, 2021, and for Bi arXiv:2503.19488). A site's number counts its element's sites in the structure's order. The gradients are calculated with harder PAW data than usual, which can change the gradients at elements other than Bi by about a tenth.", "Spin–orbit coupling is left out, which can move the gradients at and beside Bi. In our tests it moved some heavy elements' by next to nothing, and Bi's in Bi₂Se₃ by over half."], "caution": "Some of these results are doubtful; see the notes after them.", "values": {"sites": {"Sc1": {"Vzz_1e21_V_per_m2": 3.15, "asymmetry": 0.03, "isotope": "45Sc", "quadrupole_coupling_size_MHz": 16.8, "highest_NQR_line_MHz": 3.59}, "Sc2": {"Vzz_1e21_V_per_m2": -0.95, "asymmetry": 0.11, "isotope": "45Sc", "quadrupole_coupling_size_MHz": 5.06, "highest_NQR_line_MHz": 1.08}, "Si": {"Vzz_1e21_V_per_m2": 2.5, "asymmetry": 0.41}, "Bi": {"Vzz_1e21_V_per_m2": -8.39, "asymmetry": 0.87, "Vzz_axis": "along a (towards a neighbouring Sc)", "isotope": "209Bi", "quadrupole_coupling_size_MHz": 85.7, "highest_NQR_line_MHz": 13.4}}}, "structure": {"cell": {"a": 14.485, "b": 7.436, "c": 7.45}, "sites": [["Sc", "4a", 0, 0, 0], ["Sc", "16g", 0.1197, 0.1632, 0.3354], ["Si", "8f", 0, 0.1334, 0.6315], ["Bi", "8d", 0.2071, 0, 0]], "relaxed_in": "r²SCAN", "starting_structure": "a calculated one from the Alexandria database"}, "ground_state": {"method": "r²SCAN", "program": "dft", "energy_above_hull_meV_per_atom": 0, "magnetic_order": "none"}, "notes_on_the_results": {"notes": ["By Löwdin's projections, Bi's p orbital along the axis of Vzz holds 1.35 electrons, and the two across it 1.34 each on average. These counts move charge from anions to cations, so they compare only between sites with like neighbours, and to about 0.03 electron. In our tests an imbalance of under 0.2 electron followed the gradient poorly.", "At Sc1, Sc2 and Si, a coarser mesh of k-points may change the gradient by up to a quarter, or by 0.04 × 10²¹ V/m² where it is small.", "Where the asymmetry is near 1, Vzz's sign and axis say little."]}, "run_times": {"this_property": ["r²SCAN single point with electric field gradients, 2 runs (18 atoms, 800 eV cutoff): 35 s (300 k-points) and 52 s (560 k-points) on 16 vCPUs (AMD EPYC).", "r²SCAN single point (18 atoms, 300 k-points): 25 s on 16 vCPUs (AMD EPYC).", "Together these used 30 vCPU-minutes."]}}